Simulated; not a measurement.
{"material": "amorphous Dy₂Si₂O₇ on 3C-SiC", "family": "amorphous insulators on silicon, germanium and other cubic channels", "design": {"channel": "3C-SiC", "host": "Dy", "guest": "Si", "share": 0.5, "nitrogen": 0}, "what": "one periodic stack of amorphous Dy₂Si₂O₇ and 3C-SiC(001), with two interfaces", "formula": "Dy16C60O76Si86", "method": "A stack is periodic, with two abrupt interfaces on 3C-SiC(001), and has no native oxide, interlayer, hydrogen or fixed charge. Both of the channel's faces end in Si. The insulator has just enough extra anions to take the electrons of the faces' cut bonds. The insulator was melted and quenched between the faces by the learned potential PET-MAD, with every mass set to 25 u, under restraints that keep the channel whole, its back bonds free of anions, the anions apart and the film unpolarised. Then r²SCAN relaxed it for up to about eight steps at one k-point, with the channel's inner planes held, and lined up the two sides by the potentials at their atoms. The insulator's edges are medians over 6 cells of the glass alone, which PET-MAD quenched and r²SCAN relaxed. They are from PBE0 with 1/ε∞ of exact exchange, in one snapshot of PET-MAD's zero-point and 300 K vibrations. The channel's edges are HSE06's at r²SCAN's lattice, with the valence edge raised as spin–orbit coupling raises r²SCAN's. The code is our DFT code, but for the channel's lattice and spin–orbit shift and the glass's ε∞, which are VASP's.", "check_against_measurements": {"summary": "This method failed its check, against internal photoemission from one group on 12 channels and photoemission from seven groups on silicon. Between channels, a change in the insulator's conduction edge over the channel's valence edge was 0.68 eV off (root mean square), where 0.5 was allowed and predicting no change gives 0.70. A change of insulator was 0.69 eV off for electrons, against 0.64, and 0.87 for holes, against 0.92. Without silica, both were about twice as far off as predicting no change. Against internal photoemission, the conduction edges of insulators other than silica lay 0.5 eV too low on silicon, on average, and 0.5 eV too high on germanium. Barriers for holes were 0.7 eV too high on average, and Al₂O₃'s and HfO₂'s on silicon 0.9 to 2.3 eV too high. Nine of the alloy channels weren't compared, SiGe among them. The channel's gap, which the barrier for electrons subtracts, is unchecked, as are the density, the permittivity and the bonds.", "properties": {}}, "known_limit": "Where our DFT code holds a lanthanide's 4f shell in the core, it uses pslibrary's PAW files with an added f projector. That projector was set by agreement with VASP, so a repeat in VASP isn't wholly independent.", "caveats": ["The potential feels no long-range field, and it sets where the ions near the interface end up, and so the interface's dipole. Melting eight pairs again in r²SCAN moved their mean barriers by up to 0.7 eV, and the standard errors leave that out.", "A stack has a gap if r²SCAN gives it over 0.3 eV at its one k-point. The others are averaged in, and the mean is unsound if they are the majority.", "The learned potential treated Dy as Y. DFT has Dy with its 4f shell in the core, so the edges leave out any 4f levels.", "By our own rule, a cell is partly crystallised if its cations' strongest Bragg peak is over half a perfect crystal's. Glassy ones have 0.15 to 0.4 of it, and some lie between.", "The hybrid's gaps of these glasses can miss those of real films by about 2 eV either way. Silica's is 9.9 eV against a measured 8.9 (Afanas'ev and Stesmans, 2000)."], "against_photoemission": "This very pair wasn't compared. In the check's SiO₂ on 3C-SiC, the insulator's conduction edge over the channel's valence edge is within 0.1 eV of one group's measured value, and the barrier for holes is 1.09 eV above what follows from that group's gap of the insulator. This design may miss by another amount.", "this_stack": {"electron_barrier_ev": 3.29, "hole_barrier_ev": 1.748, "r2scan_gap_at_one_k_point_ev": 2.661}, "mean_of_all_stacks": {"electron_barrier_ev": 3.267, "hole_barrier_ev": 1.771, "percent_with_a_gap": 100.0}, "partly_crystallised": false, "strongest_bragg_peak_of_the_cations": 0.324, "mean_atom_of_the_channel_faces": {"bonds_to_insulator_anions": 2.0, "bonds_to_insulator_cations": 0.0, "bonds_along_the_face": 0.0, "share_with_under_four_bonds": 0.0}, "largest_force_left_ev_angstrom": 0.218, "quench_ps": 14.4, "structure_from_learned_potential": {"lattice_angstrom": [[8.708, 4.354, 0.0], [-4.354, 8.708, 0.0], [0.0, 0.0, 30.612]], "sites_fractional": [["Si", 0.0105, 0.0051, 0.4228], ["Si", 0.2876, 0.0963, 0.4223], ["Si", 0.2196, 0.4068, 0.4223], ["Si", 0.5044, 0.5005, 0.4253], ["Si", 0.362, 0.7941, 0.427], ["Si", 0.733, 0.903, 0.4292], ["Si", 0.5706, 0.1894, 0.43], ["Si", 0.9305, 0.3118, 0.4348], ["Si", 0.7966, 0.599, 0.4256], ["Si", 0.0832, 0.695, 0.4227], ["C", 0.2505, 0.2515, 0.3888], ["C", 0.3415, 0.945, 0.3897], ["C", 0.447, 0.6538, 0.3929], ["C", 0.5494, 0.3456, 0.3922], ["C", 0.6473, 0.0453, 0.3953], ["C", 0.7523, 0.7516, 0.3914], ["C", 0.8538, 0.4455, 0.3943], ["C", 0.9532, 0.1603, 0.3933], ["C", 0.0467, 0.85, 0.3889], ["C", 0.1497, 0.5499, 0.3889], ["Si", 0.0991, 0.2032, 0.3548], ["Si", 0.1965, 0.8982, 0.3536], ["Si", 0.3002, 0.6013, 0.3546], ["Si", 0.4021, 0.2995, 0.3546], ["Si", 0.4992, 0.9957, 0.3566], ["Si", 0.5988, 0.7034, 0.3565], ["Si", 0.702, 0.3958, 0.3572], ["Si", 0.7988, 0.1038, 0.3577], ["Si", 0.8981, 0.8, 0.3542], ["Si", 0.9988, 0.4974, 0.3552], ["C", 0.15, 0.05, 0.32], ["C", 0.45, 0.15, 0.32], ["C", 0.35, 0.45, 0.32], ["C", 0.65, 0.55, 0.32], ["C", 0.55, 0.85, 0.32], ["C", 0.85, 0.95, 0.32], ["C", 0.75, 0.25, 0.32], ["C", 0.05, 0.35, 0.32], ["C", 0.95, 0.65, 0.32], ["C", 0.25, 0.75, 0.32], ["Si", 0.0, 0.0, 0.2845], ["Si", 0.3, 0.1, 0.2845], ["Si", 0.2, 0.4, 0.2845], ["Si", 0.5, 0.5, 0.2845], ["Si", 0.4, 0.8, 0.2845], ["Si", 0.7, 0.9, 0.2845], ["Si", 0.6, 0.2, 0.2845], ["Si", 0.9, 0.3, 0.2845], ["Si", 0.8, 0.6, 0.2845], ["Si", 0.1, 0.7, 0.2845], ["C", 0.25, 0.25, 0.2489], ["C", 0.35, 0.95, 0.2489], ["C", 0.45, 0.65, 0.2489], ["C", 0.55, 0.35, 0.2489], ["C", 0.65, 0.05, 0.2489], ["C", 0.75, 0.75, 0.2489], ["C", 0.85, 0.45, 0.2489], ["C", 0.95, 0.15, 0.2489], ["C", 0.05, 0.85, 0.2489], ["C", 0.15, 0.55, 0.2489], ["Si", 0.1, 0.2, 0.2134], ["Si", 0.2, 0.9, 0.2134], ["Si", 0.3, 0.6, 0.2134], ["Si", 0.4, 0.3, 0.2134], ["Si", 0.5, 1.0, 0.2134], ["Si", 0.6, 0.7, 0.2134], ["Si", 0.7, 0.4, 0.2134], ["Si", 0.8, 0.1, 0.2134], ["Si", 0.9, 0.8, 0.2134], ["Si", 1.0, 0.5, 0.2134], ["C", 0.15, 0.05, 0.1778], ["C", 0.45, 0.15, 0.1778], ["C", 0.35, 0.45, 0.1778], ["C", 0.65, 0.55, 0.1778], ["C", 0.55, 0.85, 0.1778], ["C", 0.85, 0.95, 0.1778], ["C", 0.75, 0.25, 0.1778], ["C", 0.05, 0.35, 0.1778], ["C", 0.95, 0.65, 0.1778], ["C", 0.25, 0.75, 0.1778], ["Si", 0.0, 0.0, 0.1422], ["Si", 0.3, 0.1, 0.1422], ["Si", 0.2, 0.4, 0.1422], ["Si", 0.5, 0.5, 0.1422], ["Si", 0.4, 0.8, 0.1422], ["Si", 0.7, 0.9, 0.1422], ["Si", 0.6, 0.2, 0.1422], ["Si", 0.9, 0.3, 0.1422], ["Si", 0.8, 0.6, 0.1422], ["Si", 0.1, 0.7, 0.1422], ["C", 0.25, 0.25, 0.1067], ["C", 0.35, 0.95, 0.1067], ["C", 0.45, 0.65, 0.1067], ["C", 0.55, 0.35, 0.1067], ["C", 0.65, 0.05, 0.1067], ["C", 0.75, 0.75, 0.1067], ["C", 0.85, 0.45, 0.1067], ["C", 0.95, 0.15, 0.1067], ["C", 0.05, 0.85, 0.1067], ["C", 0.15, 0.55, 0.1067], ["Si", 0.0957, 0.201, 0.0686], ["Si", 0.2019, 0.9028, 0.0686], ["Si", 0.3019, 0.5995, 0.0724], ["Si", 0.3992, 0.2994, 0.0725], ["Si", 0.4957, 0.9989, 0.07], ["Si", 0.5979, 0.7005, 0.0716], ["Si", 0.7021, 0.3992, 0.0715], ["Si", 0.8038, 0.1017, 0.0695], ["Si", 0.8992, 0.8039, 0.072], ["Si", 0.9974, 0.5021, 0.0727], ["C", 0.1462, 0.0521, 0.0275], ["C", 0.4469, 0.1532, 0.036], ["C", 0.3493, 0.449, 0.0378], ["C", 0.6496, 0.5499, 0.0379], ["C", 0.5436, 0.8468, 0.0333], ["C", 0.8519, 0.9496, 0.0339], ["C", 0.7559, 0.2526, 0.0329], ["C", 0.0447, 0.359, 0.0352], ["C", 0.9459, 0.6522, 0.0384], ["C", 0.2555, 0.7467, 0.0348], ["Si", 0.9934, 0.9727, 0.991], ["Si", 0.2974, 0.1361, 0.9967], ["Si", 0.1963, 0.4142, 0.0028], ["Si", 0.5057, 0.4815, 0.0042], ["Si", 0.4096, 0.7631, 0.9958], ["Si", 0.6964, 0.9031, 0.0012], ["Si", 0.6003, 0.1957, 0.0014], ["Si", 0.8949, 0.3368, 0.9967], ["Si", 0.792, 0.6167, 0.003], ["Si", 0.0985, 0.6921, 0.0063], ["O", 0.4161, 0.8557, 0.6809], ["O", 0.147, 0.5575, 0.9762], ["Si", 0.6487, 0.336, 0.8752], ["Si", 0.3359, 0.9569, 0.9188], ["Dy", 0.8796, 0.4188, 0.7062], ["Dy", 0.1334, 0.6974, 0.9], ["O", 0.8595, 0.9028, 0.6623], ["Dy", 0.9687, 0.0977, 0.6354], ["O", 0.391, 0.9812, 0.8705], ["O", 0.9778, 0.9329, 0.7741], ["O", 0.9652, 0.5242, 0.8342], ["Si", 0.55, 0.8418, 0.5052], ["O", 0.918, 0.0272, 0.946], ["O", 0.4874, 0.3499, 0.8889], ["O", 0.262, 0.2724, 0.8405], ["O", 0.66, 0.4997, 0.5707], ["O", 0.4138, 0.4973, 0.8216], ["O", 0.4451, 0.6019, 0.7425], ["O", 0.8762, 0.9645, 0.4509], ["O", 0.9538, 0.2737, 0.9516], ["Si", 0.1451, 0.0365, 0.5648], ["O", 0.5527, 0.3417, 0.9772], ["O", 0.836, 0.4814, 0.9757], ["O", 0.2908, 0.0171, 0.5386], ["O", 0.3231, 0.0901, 0.6855], ["O", 0.65, 0.2136, 0.4736], ["O", 0.0553, 0.0528, 0.7041], ["O", 0.9165, 0.6734, 0.9016], ["O", 0.4375, 0.3224, 0.7587], ["O", 0.4196, 0.1426, 0.45], ["Dy", 0.6311, 0.8576, 0.6521], ["O", 0.4303, 0.8554, 0.4702], ["O", 0.2002, 0.0804, 0.6146], ["Dy", 0.0181, 0.6975, 0.786], ["O", 0.8799, 0.3009, 0.485], ["O", 0.9436, 0.6468, 0.4506], ["Dy", 0.8131, 0.0161, 0.7294], ["O", 0.2402, 0.4998, 0.8866], ["O", 0.5971, 0.3157, 0.6459], ["O", 0.5611, 0.9816, 0.5343], ["O", 0.1421, 0.7914, 0.8367], ["O", 0.7195, 0.757, 0.594], ["O", 0.1495, 0.05, 0.4499], ["Si", 0.1142, 0.9551, 0.7431], ["Si", 0.3727, 0.481, 0.7708], ["Si", 0.5976, 0.656, 0.5796], ["O", 0.0617, 0.3154, 0.6607], ["O", 0.6466, 0.049, 0.9768], ["O", 0.3702, 0.0757, 0.9539], ["O", 0.7355, 0.0987, 0.6072], ["O", 0.1924, 0.841, 0.6446], ["O", 0.1021, 0.5832, 0.651], ["O", 0.168, 0.7988, 0.7352], ["O", 0.172, 0.9379, 0.9117], ["O", 0.4826, 0.631, 0.6171], ["Dy", 0.2875, 0.6726, 0.6875], ["O", 0.9887, 0.1611, 0.8701], ["O", 0.7433, 0.7574, 0.9765], ["Si", 0.6784, 0.1768, 0.6512], ["O", 0.5261, 0.7073, 0.5343], ["O", 0.4607, 0.6138, 0.976], ["Dy", 0.4446, 0.3989, 0.6072], ["O", 0.684, 0.8361, 0.4753], ["Si", 0.8979, 0.166, 0.9146], ["Dy", 0.1995, 0.2529, 0.7201], ["Si", 0.604, 0.292, 0.7726], ["Dy", 0.04, 0.3796, 0.5337], ["Si", 0.1587, 0.4324, 0.6382], ["O", 0.0515, 0.819, 0.9752], ["O", 0.2416, 0.2811, 0.9749], ["Dy", 0.4627, 0.9989, 0.7355], ["O", 0.304, 0.4228, 0.6661], ["O", 0.6028, 0.0605, 0.6798], ["Dy", 0.6722, 0.6466, 0.7635], ["O", 0.4365, 0.973, 0.6098], ["O", 0.818, 0.2021, 0.6808], ["O", 0.2348, 0.0451, 0.7683], ["O", 0.0908, 0.367, 0.4542], ["O", 0.6887, 0.4117, 0.7478], ["O", 0.0574, 0.1658, 0.5482], ["O", 0.6332, 0.1337, 0.76], ["Si", 0.4359, 0.0547, 0.5629], ["O", 0.3765, 0.8201, 0.9471], ["Si", 0.3483, 0.4014, 0.8626], ["Si", 0.8195, 0.4829, 0.5924], ["O", 0.7407, 0.2186, 0.9015], ["Dy", 0.7259, 0.1875, 0.5372], ["Si", 0.8386, 0.5978, 0.8629], ["O", 0.6495, 0.5505, 0.4501], ["Si", 0.3048, 0.9681, 0.6476], ["O", 0.2189, 0.7379, 0.4504], ["O", 0.8579, 0.3266, 0.5779], ["O", 0.0307, 0.9195, 0.5747], ["O", 0.8749, 0.621, 0.7362], ["O", 0.3584, 0.453, 0.4507], ["O", 0.0029, 0.2888, 0.7559], ["Dy", 0.9724, 0.7481, 0.6193], ["O", 0.2098, 0.4748, 0.7598], ["O", 0.7284, 0.4821, 0.8791], ["O", 0.8232, 0.5272, 0.6426], ["O", 0.4872, 0.2124, 0.5634], ["Dy", 0.1822, 0.0109, 0.8443], ["O", 0.9384, 0.5696, 0.5664], ["O", 0.2038, 0.4115, 0.5875], ["Dy", 0.0527, 0.3313, 0.8231], ["O", 0.6452, 0.2981, 0.8236], ["O", 0.6501, 0.85, 0.7317], ["O", 0.7767, 0.695, 0.8239]]}, "structure_after_r2scan": {"lattice_angstrom": [[8.708, 4.354, 0.0], [-4.354, 8.708, 0.0], [0.0, 0.0, 30.612]], "sites_fractional": [["Si", 0.0124, 0.0053, 0.4232], ["Si", 0.291, 0.0968, 0.423], ["Si", 0.2217, 0.4077, 0.4224], ["Si", 0.5063, 0.5001, 0.425], ["Si", 0.3656, 0.7931, 0.4273], ["Si", 0.7361, 0.9004, 0.4285], ["Si", 0.5752, 0.1902, 0.4306], ["Si", 0.9346, 0.3087, 0.4353], ["Si", 0.7987, 0.5992, 0.4256], ["Si", 0.0857, 0.6956, 0.423], ["C", 0.2522, 0.2515, 0.3891], ["C", 0.3436, 0.945, 0.3904], ["C", 0.4485, 0.6535, 0.3927], ["C", 0.5508, 0.345, 0.3922], ["C", 0.6491, 0.0445, 0.3957], ["C", 0.7543, 0.7504, 0.3906], ["C", 0.8556, 0.4439, 0.3951], ["C", 0.9555, 0.1599, 0.3933], ["C", 0.048, 0.8504, 0.3892], ["C", 0.1512, 0.5503, 0.3891], ["Si", 0.1006, 0.2035, 0.355], ["Si", 0.1981, 0.8985, 0.3541], ["Si", 0.3011, 0.6017, 0.3547], ["Si", 0.4031, 0.2994, 0.3548], ["Si", 0.5002, 0.996, 0.357], ["Si", 0.5999, 0.7032, 0.3563], ["Si", 0.703, 0.3956, 0.3576], ["Si", 0.8001, 0.1034, 0.3579], ["Si", 0.8997, 0.8001, 0.3542], ["Si", 0.9999, 0.4972, 0.3557], ["C", 0.15, 0.05, 0.32], ["C", 0.45, 0.15, 0.32], ["C", 0.35, 0.45, 0.32], ["C", 0.65, 0.55, 0.32], ["C", 0.55, 0.85, 0.32], ["C", 0.85, 0.95, 0.32], ["C", 0.75, 0.25, 0.32], ["C", 0.05, 0.35, 0.32], ["C", 0.95, 0.65, 0.32], ["C", 0.25, 0.75, 0.32], ["Si", 0.0, 0.0, 0.2845], ["Si", 0.3, 0.1, 0.2845], ["Si", 0.2, 0.4, 0.2845], ["Si", 0.5, 0.5, 0.2845], ["Si", 0.4, 0.8, 0.2845], ["Si", 0.7, 0.9, 0.2845], ["Si", 0.6, 0.2, 0.2845], ["Si", 0.9, 0.3, 0.2845], ["Si", 0.8, 0.6, 0.2845], ["Si", 0.1, 0.7, 0.2845], ["C", 0.25, 0.25, 0.2489], ["C", 0.35, 0.95, 0.2489], ["C", 0.45, 0.65, 0.2489], ["C", 0.55, 0.35, 0.2489], ["C", 0.65, 0.05, 0.2489], ["C", 0.75, 0.75, 0.2489], ["C", 0.85, 0.45, 0.2489], ["C", 0.95, 0.15, 0.2489], ["C", 0.05, 0.85, 0.2489], ["C", 0.15, 0.55, 0.2489], ["Si", 0.1, 0.2, 0.2134], ["Si", 0.2, 0.9, 0.2134], ["Si", 0.3, 0.6, 0.2134], ["Si", 0.4, 0.3, 0.2134], ["Si", 0.5, 1.0, 0.2134], ["Si", 0.6, 0.7, 0.2134], ["Si", 0.7, 0.4, 0.2134], ["Si", 0.8, 0.1, 0.2134], ["Si", 0.9, 0.8, 0.2134], ["Si", 1.0, 0.5, 0.2134], ["C", 0.15, 0.05, 0.1778], ["C", 0.45, 0.15, 0.1778], ["C", 0.35, 0.45, 0.1778], ["C", 0.65, 0.55, 0.1778], ["C", 0.55, 0.85, 0.1778], ["C", 0.85, 0.95, 0.1778], ["C", 0.75, 0.25, 0.1778], ["C", 0.05, 0.35, 0.1778], ["C", 0.95, 0.65, 0.1778], ["C", 0.25, 0.75, 0.1778], ["Si", 0.0, 0.0, 0.1422], ["Si", 0.3, 0.1, 0.1422], ["Si", 0.2, 0.4, 0.1422], ["Si", 0.5, 0.5, 0.1422], ["Si", 0.4, 0.8, 0.1422], ["Si", 0.7, 0.9, 0.1422], ["Si", 0.6, 0.2, 0.1422], ["Si", 0.9, 0.3, 0.1422], ["Si", 0.8, 0.6, 0.1422], ["Si", 0.1, 0.7, 0.1422], ["C", 0.25, 0.25, 0.1067], ["C", 0.35, 0.95, 0.1067], ["C", 0.45, 0.65, 0.1067], ["C", 0.55, 0.35, 0.1067], ["C", 0.65, 0.05, 0.1067], ["C", 0.75, 0.75, 0.1067], ["C", 0.85, 0.45, 0.1067], ["C", 0.95, 0.15, 0.1067], ["C", 0.05, 0.85, 0.1067], ["C", 0.15, 0.55, 0.1067], ["Si", 0.0961, 0.2011, 0.0687], ["Si", 0.202, 0.902, 0.0685], ["Si", 0.3023, 0.5996, 0.0722], ["Si", 0.3991, 0.2988, 0.0722], ["Si", 0.496, 0.9986, 0.0699], ["Si", 0.5982, 0.6998, 0.0715], ["Si", 0.7025, 0.399, 0.0713], ["Si", 0.8037, 0.1012, 0.0696], ["Si", 0.8998, 0.803, 0.0718], ["Si", 0.9975, 0.502, 0.0725], ["C", 0.1457, 0.0521, 0.0285], ["C", 0.4464, 0.1518, 0.0357], ["C", 0.3498, 0.4488, 0.0381], ["C", 0.6503, 0.5495, 0.038], ["C", 0.5444, 0.8462, 0.0338], ["C", 0.8518, 0.9492, 0.0343], ["C", 0.756, 0.252, 0.0331], ["C", 0.045, 0.3587, 0.0354], ["C", 0.9475, 0.6518, 0.0383], ["C", 0.2565, 0.7462, 0.0348], ["Si", 0.9954, 0.9722, 0.9927], ["Si", 0.2952, 0.1338, 0.9972], ["Si", 0.1969, 0.4138, 0.0033], ["Si", 0.5062, 0.4817, 0.0045], ["Si", 0.4111, 0.7634, 0.9963], ["Si", 0.697, 0.902, 0.0015], ["Si", 0.6004, 0.1955, 0.0017], ["Si", 0.8957, 0.3354, 0.9969], ["Si", 0.7933, 0.6155, 0.0033], ["Si", 0.1002, 0.6917, 0.0057], ["O", 0.4595, 0.8486, 0.6766], ["O", 0.1499, 0.5562, 0.9758], ["Si", 0.6696, 0.3251, 0.873], ["Si", 0.3349, 0.9502, 0.9178], ["Dy", 0.9199, 0.4079, 0.7059], ["Dy", 0.1445, 0.6818, 0.8949], ["O", 0.9004, 0.8967, 0.6606], ["Dy", 0.0007, 0.0931, 0.634], ["O", 0.397, 0.9816, 0.8709], ["O", 0.0239, 0.91, 0.771], ["O", 0.9889, 0.5326, 0.83], ["Si", 0.5634, 0.8307, 0.5044], ["O", 0.925, 0.0249, 0.9469], ["O", 0.5075, 0.3482, 0.8859], ["O", 0.2894, 0.26, 0.8333], ["O", 0.6868, 0.4949, 0.5705], ["O", 0.4335, 0.4926, 0.8185], ["O", 0.4911, 0.5953, 0.739], ["O", 0.8768, 0.9661, 0.4511], ["O", 0.9542, 0.2721, 0.9518], ["Si", 0.1717, 0.0233, 0.5642], ["O", 0.5527, 0.3415, 0.9778], ["O", 0.8377, 0.4802, 0.9763], ["O", 0.3157, 0.0194, 0.5366], ["O", 0.3533, 0.0752, 0.6846], ["O", 0.6574, 0.2181, 0.4736], ["O", 0.0896, 0.0473, 0.7034], ["O", 0.9288, 0.672, 0.8978], ["O", 0.4721, 0.3184, 0.7555], ["O", 0.4238, 0.1425, 0.4505], ["Dy", 0.6721, 0.866, 0.6481], ["O", 0.4393, 0.8454, 0.471], ["O", 0.2293, 0.0654, 0.6139], ["Dy", 0.0947, 0.6651, 0.7768], ["O", 0.8947, 0.2845, 0.4863], ["O", 0.9455, 0.6477, 0.4504], ["Dy", 0.8536, 0.0038, 0.7285], ["O", 0.2437, 0.4737, 0.8795], ["O", 0.6326, 0.3128, 0.6436], ["O", 0.5837, 0.9736, 0.5315], ["O", 0.1795, 0.7718, 0.8325], ["O", 0.7431, 0.7495, 0.5917], ["O", 0.1516, 0.051, 0.4503], ["Si", 0.1567, 0.9431, 0.7393], ["Si", 0.411, 0.4786, 0.7665], ["Si", 0.6198, 0.649, 0.5794], ["O", 0.0974, 0.3036, 0.6623], ["O", 0.6462, 0.0482, 0.9778], ["O", 0.3551, 0.0712, 0.953], ["O", 0.7636, 0.0863, 0.6073], ["O", 0.2331, 0.825, 0.6414], ["O", 0.1416, 0.5702, 0.6505], ["O", 0.2233, 0.793, 0.7295], ["O", 0.1754, 0.9156, 0.907], ["O", 0.5049, 0.6186, 0.6168], ["Dy", 0.3408, 0.6585, 0.6806], ["O", 0.0064, 0.1578, 0.8721], ["O", 0.745, 0.7565, 0.9772], ["Si", 0.7111, 0.1734, 0.6506], ["O", 0.5413, 0.6996, 0.5352], ["O", 0.4609, 0.6135, 0.9765], ["Dy", 0.4752, 0.3874, 0.6048], ["O", 0.6943, 0.8218, 0.4736], ["Si", 0.9072, 0.1601, 0.9149], ["Dy", 0.2359, 0.2408, 0.7224], ["Si", 0.6378, 0.2819, 0.7698], ["Dy", 0.0622, 0.3657, 0.5346], ["Si", 0.1939, 0.4174, 0.6382], ["O", 0.0548, 0.8215, 0.9762], ["O", 0.2419, 0.2803, 0.976], ["Dy", 0.4991, 0.9852, 0.7332], ["O", 0.342, 0.4065, 0.6641], ["O", 0.632, 0.0612, 0.6793], ["Dy", 0.7149, 0.64, 0.7591], ["O", 0.4678, 0.969, 0.6069], ["O", 0.8521, 0.194, 0.6801], ["O", 0.2731, 0.0336, 0.7665], ["O", 0.0942, 0.3683, 0.4547], ["O", 0.7285, 0.3991, 0.7462], ["O", 0.0711, 0.1504, 0.553], ["O", 0.669, 0.1231, 0.7587], ["Si", 0.4624, 0.0506, 0.5604], ["O", 0.3836, 0.82, 0.9474], ["Si", 0.3697, 0.3891, 0.8571], ["Si", 0.8457, 0.4752, 0.5925], ["O", 0.749, 0.2008, 0.9001], ["Dy", 0.7506, 0.1771, 0.5352], ["Si", 0.8541, 0.5906, 0.8592], ["O", 0.6513, 0.5493, 0.4498], ["Si", 0.34, 0.9566, 0.6456], ["O", 0.2215, 0.7386, 0.4505], ["O", 0.8793, 0.3174, 0.578], ["O", 0.0693, 0.8961, 0.5715], ["O", 0.9219, 0.6106, 0.7354], ["O", 0.3608, 0.4538, 0.4506], ["O", 0.0452, 0.2874, 0.7597], ["Dy", 0.0147, 0.7358, 0.6186], ["O", 0.2497, 0.485, 0.7524], ["O", 0.7698, 0.4567, 0.8786], ["O", 0.856, 0.5184, 0.6427], ["O", 0.5186, 0.206, 0.5614], ["Dy", 0.1966, 0.9933, 0.8395], ["O", 0.9679, 0.5569, 0.5663], ["O", 0.2304, 0.3931, 0.5869], ["Dy", 0.0765, 0.3299, 0.8295], ["O", 0.6653, 0.2904, 0.8215], ["O", 0.6912, 0.844, 0.7278], ["O", 0.7604, 0.6736, 0.8251]]}, "definitions": "The barrier for holes is the channel's valence edge less the insulator's, and that for electrons is the insulator's conduction edge less the channel's. By our own rule, the glass's valence edge passes over one filled level for every 20 anions, which in oxides usually puts it 0.2 to 0.7 eV under the highest, and with nitrogen can put it further. Its conduction edge passes over up to as many empty levels that are spread over fewer than ten atoms.", "run_times": ["r²SCAN and HSE06 on the channel's crystal in our DFT code (8 atoms): 9 s on 16 vCPUs (AMD EPYC).", "melt, quench and vibrations of the glass with PET-MAD, 6 runs (110 atoms): 1,764 to 3,794 s each on 4 vCPUs (AMD EPYC).", "r²SCAN relaxation of the glass in our DFT code, 6 runs (110 atoms): 126 to 556 s each on 16 vCPUs (AMD EPYC, Intel Xeon).", "levels of the glass in our DFT code, once with HSE06 and twice with dielectric-dependent PBE0, 6 runs (110 atoms): 210 to 660 s each on 16 vCPUs (AMD EPYC, Intel Xeon).", "melt and quench of the insulator on the channel with PET-MAD, 10 runs (238 atoms): 694 to 1,422 s each on 16 vCPUs (AMD EPYC, Intel Xeon).", "r²SCAN relaxation of the stack in our DFT code, 10 runs (238 atoms): 95 to 222 s each on 16 vCPUs (AMD EPYC, Intel Xeon)."]}